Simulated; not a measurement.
{"material": "Fd-3m MgAl₂O₄(110) on Pm-3m NiAl(110)", "what": "A dielectric film's permittivity, and the inverse capacitance of its ideal interface, calculated in r²SCAN+rVV10", "check_against_measurements": "The interface capacitance from this method failed its check against measurements, so it is only an ideal, abrupt interface's and shouldn't be taken for a real device's. On six measured capacitors it did worse than guessing, being about 60 m²/F too low for two of amorphous Al₂O₃, for which sapphire stood in, and from 7 too low to 9 too high for the others. The permittivities were far better than guessing, but also missed the bars that were set beforehand: the static one through a few crystals with soft modes, and the electronic one narrowly.", "cell": {"method": "Both lattices are from r²SCAN+rVV10 in VASP, and the electrode is strained to fit the film. This is the pair's smallest fit, whose faces needn't be those that would grow. The learned potential PET-MAD, with D3's dispersion, relaxed 32 placings and chose the endings and how the two lie. r²SCAN+rVV10 in our DFT code then relaxed the stack to 0.01 eV/Å, within any symmetry that it nearly had, and with the electrode's last 3 Å held where that potential left it. The DFT runs have no spin. It wasn't searched for unstable modes, and nothing tests whether the two would react.", "film": {"bulk_lattice_lengths_A": [8.062, 8.062, 8.062], "atoms": 112, "thickness_between_outer_atoms_A": 22.8, "plane_at_the_interface_before_relaxing": "2 O and 1 Al"}, "electrode": {"bulk_lattice_lengths_A": [2.857, 2.857, 2.857], "atoms": 40, "thickness_between_outer_atoms_A": 8.5, "plane_at_the_interface_before_relaxing": "4 Ni and 4 Al", "strain_in_the_plane": "−0.2% and −0.2%"}, "shortest_distance_across": "1.79 Å, from the electrode's Al to the film's O"}, "definitions": "The permittivity is along the film's normal. For a film of thickness t, 1/C per area is t/(ε ε₀) plus this one interface's inverse capacitance, and a capacitor's other interface adds its own. t counts from where the film would begin if all its atoms had the density of its middle, and each Å by which that plane is moved into the film adds 11.29/ε m²/F. A negative value only means that the film acts thinner than t. The added oxide thickness is the same quantity in Å of SiO₂. The electrode's imperfect screening is included. A small part of that, the Fermi level's rise within its bands, was worked out from its levels outside the program. Here t counts from 1.61 Å above the electrode's highest atom. Our DFT code's own output counts t from the input's dielectric_boundary, midway between the two sides, and lacks that small part, so it prints another value.", "with_relaxed_ions": {"method": "r²SCAN+rVV10, on 5×3 k-points with 0.15 eV of Gaussian smearing. A charged sheet over the film draws in 3×10¹² electrons per cm², and the values come from a straight line through the potential's change in the film. The ions relax in its field, at 0 K, with the film free along its normal and in shear but clamped in its plane. Constant forces cancel those that the first relaxation left.", "program": "Our DFT code (PAW, 500 eV)", "known_error": "The permittivity was a median of 4% from measurements at room temperature, on 39 crystals, but four of the five measured above 30 came out 18 to 110% too high. The inverse capacitance failed its check, and in trials on about 40 stacks a thicker film, a tighter relaxation or an electrode's finer k-mesh moved it by up to 0.8 m²/F, but for one that then fell into another structure.", "errors_from_the_lines_bend_and_any_leak_alone": {"permittivity": 0.08, "inverse_capacitance_m2_per_F": 0.2}, "static_permittivity": 7.92, "inverse_interface_capacitance_m2_per_F": 1.2, "added_oxide_thickness_A": 0.4}, "with_frozen_ions": {"method": "r²SCAN+rVV10, on 5×3 k-points with 0.15 eV of Gaussian smearing. A charged sheet over the film draws in 3×10¹² electrons per cm², and the values come from a straight line through the potential's change in the film. The ions are frozen.", "program": "Our DFT code (PAW, 500 eV)", "known_error": "The permittivity was 5% too high on average, against 36 measured crystals. This inverse capacitance wasn't compared with measurements. A k-mesh twice as fine moved it by up to 0.3 m²/F on ten electrodes. VASP repeated it within 0.5 on five of the six stacks that had a value in both codes.", "errors_from_the_lines_bend_and_any_leak_alone": {"permittivity": 0.005, "inverse_capacitance_m2_per_F": 0.08}, "electronic_permittivity": 2.94, "inverse_interface_capacitance_m2_per_F": 2.7, "added_oxide_thickness_A": 0.9}, "bulk_crystal": {"method": "The dielectric response of the film's bulk crystal in r²SCAN+rVV10, along the film's normal, at 0 K and in a fixed cell", "program": "our DFT code", "known_error": "Against measurements, the electronic value was 5% too high on average (41 crystals). The static one was a median of 5% off (43), but up to 60% too high where a mode is soft, and over three times too high in rutile.", "pressure_at_this_lattice_GPa": 0.7, "static_permittivity": 7.88, "electronic_permittivity": 2.94}, "structure": {"about": "As relaxed above. The first 112 atoms are the film's.", "cell_in_the_plane_A": [[5.7, 0.0], [0.0, 8.062]], "symbols": "O Al O Mg Mg Al Al O O O O O O Al Al O O Mg Mg Al Al O O O O O O Al Al O O Mg Mg Al Al O O O O O O Al Al O O Mg Mg Al Al O O O O O O Al Al O O Mg Mg Al Al O O O O O O Al Al O O Mg Mg Al Al O O O O O O Al Al O O Mg Mg Al Al O O O O O O Al Al O O Mg Mg Al Al O O O O O Al O Ni Al Ni Al Ni Al Ni Al Ni Al Ni Al Ni Al Ni Al Ni Al Ni Al Ni Al Ni Al Ni Al Ni Al Ni Al Ni Al Ni Al Ni Al Ni Al Ni Al", "positions_A": "0.85 0.53 38.92; 0.17 7.05 38.57; 0.10 5.25 38.71; 0.11 1.97 37.74; 2.63 0.11 37.68; 4.43 4.94 37.44; 1.32 4.92 37.30; 1.36 6.79 37.23; 1.54 3.19 37.42; 4.34 7.01 37.63; 4.26 3.15 37.51; 5.64 5.19 36.09; 2.92 4.95 36.38; 2.92 2.98 36.24; 0.02 7.07 35.94; 0.02 0.89 35.98; 2.86 1.10 36.01; 2.86 6.05 34.72; 5.70 3.97 34.59; 1.44 1.05 34.68; 4.28 1.03 34.70; 4.12 2.91 34.70; 4.42 7.19 34.64; 1.61 2.93 34.68; 1.29 7.19 34.58; 2.86 1.13 33.42; 0.00 0.94 33.41; 5.71 7.10 33.19; 2.86 3.04 33.27; 2.86 4.96 33.11; 0.00 5.17 33.07; 0.00 2.03 31.81; 2.85 0.03 31.83; 4.28 5.06 31.82; 1.43 5.06 31.82; 1.28 6.97 31.78; 1.58 3.15 31.83; 4.43 6.97 31.80; 4.13 3.15 31.83; 5.70 5.17 30.53; 2.86 4.95 30.55; 2.85 3.04 30.40; 5.70 7.07 30.37; 0.00 0.92 30.23; 2.85 1.14 30.24; 2.85 6.07 28.96; 5.70 4.05 28.95; 1.43 1.03 28.96; 4.28 1.03 28.96; 4.12 2.94 28.96; 4.43 7.18 28.95; 1.58 2.94 28.96; 1.27 7.18 28.95; 2.85 1.14 27.69; 5.70 0.92 27.68; 0.00 7.08 27.52; 2.85 3.05 27.54; 2.85 4.95 27.38; 5.70 5.17 27.37; 5.70 2.04 26.10; 2.85 0.03 26.11; 4.28 5.06 26.10; 1.43 5.06 26.10; 1.27 6.97 26.10; 1.58 3.15 26.11; 4.43 6.97 26.10; 4.12 3.15 26.11; 0.00 5.17 24.82; 2.85 4.95 24.83; 2.85 3.04 24.68; 0.00 7.08 24.67; 5.70 0.92 24.52; 2.85 1.14 24.52; 2.85 6.07 23.25; 0.00 4.06 23.24; 1.43 1.03 23.25; 4.28 1.03 23.25; 4.12 2.94 23.25; 4.43 7.19 23.24; 1.58 2.94 23.25; 1.27 7.19 23.24; 2.85 1.14 21.98; 0.00 0.93 21.96; 0.00 7.07 21.80; 2.85 3.06 21.83; 2.85 4.97 21.66; 0.00 5.16 21.64; 5.70 2.06 20.39; 2.85 8.02 20.45; 4.28 5.07 20.37; 1.42 5.07 20.37; 1.25 6.96 20.39; 1.58 3.17 20.41; 4.45 6.96 20.39; 4.13 3.17 20.41; 5.70 5.13 19.05; 2.85 4.95 19.10; 2.85 3.09 19.02; 0.00 7.03 18.87; 0.00 1.01 18.74; 2.85 1.20 18.96; 2.85 6.14 17.49; 5.70 4.02 17.42; 1.52 0.95 17.73; 4.18 0.95 17.73; 4.14 2.86 17.56; 4.36 7.27 17.67; 1.56 2.86 17.56; 1.34 7.27 17.67; 2.85 1.07 16.36; 2.85 3.03 16.23; 2.85 4.81 16.12; 4.27 7.01 6.14; 5.70 4.99 6.00; 4.27 4.99 8.12; 5.70 7.00 8.07; 4.26 7.00 10.10; 5.70 4.98 10.12; 4.25 4.97 12.14; 5.70 6.99 12.07; 4.34 7.00 13.99; 5.70 4.94 14.15; 4.27 2.98 6.14; 5.70 0.96 6.00; 4.27 0.96 8.12; 5.70 2.97 8.07; 4.27 2.97 10.10; 5.70 0.95 10.12; 4.25 0.95 12.13; 5.70 2.96 12.11; 4.25 2.93 14.03; 5.70 0.96 14.17; 1.42 7.01 6.14; 2.85 4.99 6.00; 1.42 4.99 8.12; 2.85 7.00 8.07; 1.43 7.00 10.10; 2.85 4.98 10.11; 1.44 4.97 12.14; 2.85 6.99 12.14; 1.35 7.00 13.99; 2.85 5.05 14.35; 1.42 2.98 6.14; 2.85 0.96 6.00; 1.42 0.96 8.12; 2.85 2.97 8.07; 1.42 2.97 10.10; 2.85 0.95 10.11; 1.44 0.95 12.13; 2.85 2.95 12.12; 1.45 2.93 14.03; 2.85 0.86 14.50"}, "run_times": ["structure search with the learned potential PET-MAD and D3 (152 atoms): 442 s on 16 vCPUs (AMD EPYC).", "r²SCAN+rVV10 relaxation of the stack in our DFT code (152 atoms): 229 s on 32 vCPUs (AMD EPYC).", "r²SCAN+rVV10 gating of the stack with frozen ions in our DFT code (152 atoms): 675 s on 16 vCPUs (AMD EPYC).", "r²SCAN+rVV10 gating of the stack with relaxed ions in our DFT code (152 atoms): 2,018 s on 32 vCPUs (AMD EPYC).", "r²SCAN+rVV10 dielectric response of the bulk crystal in our DFT code (14 atoms): 46 s on 16 vCPUs (AMD EPYC)."]}